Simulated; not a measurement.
{"formula": "Ca4Cu3Zn", "space_group": "Pmm2", "property": "phonon-limited electrical resistivity", "method": {"name": "Harmonic phonons and their coupling to the electrons by linear response in r²SCAN, without spin–orbit coupling, and then the Boltzmann equation, whose result our own script scales to the converged plasma energy", "program": "dft", "known_error": "In our tests it gave 0.35 to 1.6 times the measured resistivities of 37 compounds, and typically 0.85 times."}, "notes": ["The mesh of phonons stands for a supercell 12 Å wide. The electrons' smearing of 0.4 eV, with which the phonons were calculated, can hide a weak charge-density wave. For the sums over the Fermi surface, the phonons and their coupling were interpolated onto a much denser mesh.", "The resistivity that is given without an axis is the inverse of the conductivity's mean over directions, the mean free path is a mean too, and the plasma energy a root mean square.", "The mean free path isn't scaled to the converged plasma energy, and its convergence with the mesh for the Fermi surface wasn't checked. With an eighth of the points on the mesh for the Fermi surface, the resistivity comes out within 1%, and the wire's differs by under 1%. The full mesh's density of states is within 3% of the converged one. The phonons' own mesh wasn't refined. At q = (0, 0, 0.5), q = (0, 0.5, 0.5), q = (0.5, 0, 0.5) and q = (0.5, 0.5, 0.5) in the reciprocal axes of the cell that is given, where a distortion would double the primitive cell, the phonons are merely interpolated, so an instability there could be missed.", "In our tests on 20 superconductors, λ in r²SCAN was typically 1.5 times the value inferred from experiment."], "values": {"resistivity_300K_microohm_cm": 17, "resistivity_by_axis_300K_microohm_cm": {"a": 19, "b": 12, "c": 28}, "resistivity_rise_300K_percent_per_K": 0.35, "resistivity_77K_microohm_cm": 3.2, "resistivity_of_8nm_wire_along_best_of_three_axes_300K_microohm_cm": 19, "current_weighted_mean_free_path_300K_nm": 9.9, "drude_lifetime_300K_fs": 15, "electronic_thermal_conductivity_by_wiedemann_franz_300K_W_per_m_K": 43, "plasma_energy_eV": 4.3, "plasma_energy_by_axis_eV": {"a": 4.2, "b": 5.2, "c": 3.4}, "root_mean_square_fermi_speed_1e6_m_per_s": 0.54, "states_of_both_spins_at_fermi_level_per_eV_per_atom": 0.59, "electron_phonon_coupling_lambda": 0.27, "transport_electron_phonon_coupling": 0.27, "phonon_energy_below_which_half_of_the_transport_coupling_lies_meV": 12, "phonon_energy_below_which_half_of_the_resistivity_at_77K_lies_meV": 11}, "structure": {"cell": {"a": 4.181, "b": 4.266, "c": 10.875}, "sites": [["Ca", "1a", 0, 0, 0], ["Ca", "1b", 0, 0.5, 0.2924], ["Ca", "1c", 0.5, 0, 0.5038], ["Ca", "1d", 0.5, 0.5, 0.7822], ["Cu", "1a", 0, 0, 0.6997], ["Cu", "1b", 0, 0.5, 0.5872], ["Cu", "1c", 0.5, 0, 0.2041], ["Zn", "1d", 0.5, 0.5, 0.0862]], "relaxed_in": "r²SCAN", "starting_structure": "a calculated one from the Alexandria database"}, "ground_state": {"method": "r²SCAN", "program": "dft", "energy_above_hull_meV_per_atom": 4, "magnetic_order": "none"}, "notes_on_the_results": {"notes": ["In μΩ cm, the resistivity is 1207 times the transport coupling, λ_tr, over the square of the plasma energy in eV, times 0.97 for how fully 300 K excites the phonons, and times 1.01 for the rest: the current favours the states that scatter least, and the bands change within kT of the Fermi level. The rise with temperature and the value at 77 K are by Ziman's formula, which at 77 K lay 10 to 80% above the full Boltzmann equation in our tests.", "The wire is a square one along b, the best of three directions at right angles, whose walls scatter every electron diffusely. Wires in other directions may differ: in our two tests on cubic metals, they gave up to 7% more in NiAl, and about twice as much in ReO₃."]}, "run_times": {"this_property": ["r²SCAN single point, 2 runs (8 atoms): 10 s (60 k-points) and 70 s (432 k-points) on 4 vCPUs (Intel Xeon).", "r²SCAN relaxation, 2 runs (8 atoms, 5 steps): 21 s (196 k-points) and 35 s (432 k-points) on 16 vCPUs (Intel Xeon).", "r²SCAN DFPT electron–phonon coupling with its ground state, Boltzmann resistivity and Eliashberg equations (8 atoms, 216 k-points, 8-point q-mesh, 4,096-point fine k- and q-mesh): 32 min on 60 vCPUs (Intel Xeon).", "Together these used 33 vCPU-hours."]}}